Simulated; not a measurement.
{"formula": "Nb2AuAl3", "space_group": "P6_3/mmc", "property": "relaxed structure and formation energy", "method": {"name": "r²SCAN", "program": "our DFT code", "known_error": "On alloys and other crystals with few anions or none in our tests, it missed measured formation enthalpies by 0.05 eV per atom and volumes by 1.5% on average. Its competing phases and elements may have used one too. Put on one zero, their energies agreed within 0.13 meV per atom in nine of ten, but about one magnetic run in fifty ended in another state."}, "notes": ["A learned potential took the relaxation's first steps, and DFT finished it. No distortion of lower symmetry was looked for, except any that an order of spins or orbitals brings, so the crystal may be unstable against one.", "The values with spin–orbit coupling rest on a further run, with no atom moved. All the others leave it out. In our tests on six compounds, our DFT code and VASP differed by 0.01 eV per atom on average in the coupling's effect on the formation energy.", "The hull is built from a list of measured and predicted phases of these elements, in the same method. Most of those were relaxed by a learned potential and then loosely by DFT, which in a few left the potential's cell as it was.", "In our tests the cohesive energies of 22 transition metals missed by 0.4 eV per atom on average, and a compound carries its elements' errors in proportion.", "The states at the Fermi level are averaged over about 0.1 eV.", "The formation energy is relative to bcc Nb, fcc Au and fcc Al.", "Our list of phases has no other structure of this formula, so none was compared."], "values": {"formation_energy_eV_per_atom": -0.522, "energy_above_hull_meV_per_atom": 0, "cohesive_energy_eV_per_atom": 5.03, "band_gap_eV": 0.0, "states_at_fermi_level_per_eV_per_atom": 0.28, "unenhanced_sommerfeld_coefficient_mJ_per_K2_per_mol_of_atoms": 0.66, "density_g_per_cm3": 8.03, "volume_Å3_per_atom": 15.98, "magnetic_order": "none", "formation_energy_with_spin_orbit_eV_per_atom": -0.539, "band_gap_with_spin_orbit_eV": 0.0, "states_at_fermi_level_with_spin_orbit_per_eV_per_atom": 0.29, "dimensions_of_bonding": 3, "is_polar": false, "nearest_neighbours_Å": {"Al–Al": 2.52, "Au–Al": 2.56, "Nb–Nb": 2.88}, "neighbours": {"Nb": "4 Nb (1 at 2.88 and 3 at 3.24 Å), 9 Al (6 at 2.98 and 3 at 3.01 Å) and 3 Au at 3.07 Å", "Au": "6 Al at 2.56 Å and 6 Nb at 3.07 Å [icosahedron]", "Al": "4 Al (2 at 2.52 and 2 at 2.70 Å), 2 Au at 2.56 Å and 6 Nb (4 at 2.98 and 2 at 3.01 Å) [icosahedron]"}, "lowest_mixture_of_other_formulas": [{"formula": "NbAuAl2", "space_group": "P4/mmm", "share_of_atoms": 0.667, "formation_energy_eV_per_atom": -0.455, "structure_is_from": "Alexandria"}, {"formula": "Nb2Al", "space_group": "P4_2/mnm", "share_of_atoms": 0.2, "formation_energy_eV_per_atom": -0.349, "structure_is_from": "the Materials Project"}, {"formula": "NbAl3", "space_group": "I4/mmm", "share_of_atoms": 0.133, "formation_energy_eV_per_atom": -0.481, "structure_is_from": "the Materials Project"}], "energy_above_that_mixture_meV_per_atom": -84}, "structure": {"cell": {"a": 5.213, "c": 8.15}, "sites": [["Nb", "4f", "1/3", "2/3", 0.0732], ["Au", "2a", 0, 0, 0], ["Al", "6h", 0.8276, 0.6552, 0.25]], "relaxed_in": "r²SCAN", "before_relaxation": {"source": "a calculated one from the Open Quantum Materials Database", "space_group": "P6_3/mmc", "cell": {"a": 5.243, "c": 8.181}, "sites": [["Nb", "4f", "1/3", "2/3", 0.0741], ["Au", "2a", 0, 0, 0], ["Al", "6h", 0.8271, 0.6542, 0.25]]}}, "notes_on_the_results": {"notes": ["The relaxed crystal is itself among the listed phases, one from OQMD.", "No lower state came from starting with parallel spins.", "It has no gap, as the valence and conduction bands overlap, by at least 0.39 eV.", "With spin–orbit coupling it has no gap, as the valence and conduction bands overlap by at least 0.35 eV. Without it there is none, as they overlap by at least 0.39 eV. The two overlaps come from different k-points, so a change in them needn't all be the coupling's."]}, "run_times": {"relaxation_and_ground_state": ["The learned potential PET-MAD, first guess at the structure, which DFT may not use (12 atoms): 12 s on 4 vCPUs (Intel Xeon).", "Our DFT code, r²SCAN single point, 5 runs (12 atoms): from 7 s (245 k-points, light settings) to 21 s (600 k-points) on 4 vCPUs (AMD EPYC), summing to 63 s.", "Our DFT code, r²SCAN relaxation (12 atoms, 245 k-points, 6 steps): 9 s on 16 vCPUs (AMD EPYC).", "Our DFT code, r²SCAN single point with band energies, 2 runs (12 atoms, 320 k-points): 9 s (bands at 125 k-points) and 11 s (bands at 327 k-points) on 16 vCPUs (AMD EPYC).", "Our DFT code, r²SCAN single point with band energies, 2 runs (12 atoms, 320 k-points): 12 s (bands at 35 k-points) and 14 s (bands at 49 k-points) on 4 vCPUs (AMD EPYC).", "Our DFT code, r²SCAN single point with density of states (12 atoms, 144 k-points, 1,152-point k-mesh for the density of states): 16 s on 4 vCPUs (AMD EPYC).", "Our DFT code, r²SCAN+SOC single point with density of states (12 atoms, 144 k-points, 1,152-point k-mesh for the density of states): 23 s on 16 vCPUs (AMD EPYC).", "Our DFT code, r²SCAN+SOC single point with band energies (12 atoms, 144 k-points, bands at 10 k-points): 12 s on 16 vCPUs (AMD EPYC).", "Together these used 25 vCPU-minutes."]}}